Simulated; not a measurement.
{"formula": "SbOF", "space_group": "Pnma", "property": "phonon spectrum", "method": {"name": "harmonic phonons by finite displacements in r²SCAN+rVV10", "program": "Our DFT code for the forces and phonopy 4.13 for the interpolation, with our own scripts for the force constants and sums", "known_error": "In our tests of r²SCAN, 11 of 136 crystals with a measured structure had an imaginary mode, and in 7 crystals whose lowest mode was at 20i to 73i cm⁻¹, VASP's lay within 9 cm⁻¹ of it."}, "notes": ["The force constants are from frozen waves at 8 distinct wavevectors, on a superlattice that is at least 7 Å across.", "The LO–TO splitting is from Born charges and ε∞ found by perturbation theory in our DFT code with r²SCAN.", "The zone's boundary is listed only where a wave doubles the cell.", "The dispersion's lines are in the reciprocal axes of the conventional cell, and run from Γ up to the wave that doubles the primitive cell. A point with * is interpolated, which is least sure for the lowest branches, and can make a real mode imaginary. At ζ = 0 the longitudinal modes have their shift for that direction. On a superlattice under 10 Å across, a low mode with * can be off by half or more, as one was in our test of HfVGe.", "A negative frequency is an imaginary one.", "Wavevectors q are in the reciprocal axes of the conventional cell.", "The values leave out spin–orbit coupling.", "The remaining notes are on the crystal's structure and ground state.", "A crystal with this formula and space group has been made, but this one began from another, predicted structure, and needn't have the same arrangement of atoms.", "The gap in r²SCAN+rVV10 is typically 20 to 30% too narrow, by our tests."], "caution": "Some of these results are doubtful; see the notes after them.", "values": {"has_imaginary_modes": true, "most_imaginary_frequency_cm-1": -92, "most_imaginary_at": "Γ", "highest_frequency_cm-1": 721, "optical_frequencies_at_gamma_cm-1": [-92, -48, -47, -38, 28, 54, 94, 126, 143, 171, 173, 175, 192, 198, 208, 240, 244, 273, 279, 279, 325, 327, 333, 378, 385, 410, 430, 479, 480, 547, 547, 676, 721], "frequencies_at_zone_boundary_cm-1": {"q = (0, 1/2, 0)": [-69, -69, -64, -64, 126, 126, 131, 131, 138, 138, 139, 139, 169, 169, 183, 183, 219, 219, 228, 228, 286, 286, 292, 292, 347, 347, 347, 347, 486, 486, 486, 486, 589, 589, 594, 594], "q = (1/2, 0, 0)": [-68, -68, -40, -40, 17, 17, 39, 39, 48, 48, 140, 140, 172, 172, 183, 183, 223, 223, 242, 242, 279, 279, 322, 322, 331, 331, 382, 382, 430, 430, 480, 480, 547, 547, 720, 720], "q = (1/2, 1/2, 0)": [-67, -67, -67, -67, 128, 128, 128, 128, 138, 138, 138, 138, 175, 175, 175, 175, 225, 225, 225, 225, 289, 289, 289, 289, 347, 347, 347, 347, 486, 486, 486, 486, 591, 591, 591, 591], "q = (0, 1/2, 1/2)": [-65, -65, -38, -38, 72, 72, 94, 94, 142, 142, 148, 148, 207, 207, 210, 210, 217, 217, 228, 228, 262, 262, 265, 265, 289, 289, 297, 297, 409, 409, 411, 411, 620, 620, 624, 624], "q = (0, 0, 1/2)": [-52, -52, -45, -45, 60, 60, 70, 70, 161, 161, 167, 167, 174, 174, 189, 189, 200, 200, 206, 206, 266, 266, 325, 325, 377, 377, 391, 391, 438, 438, 440, 440, 644, 644, 655, 655], "q = (1/2, 0, 1/2)": [-51, -51, -45, -45, 57, 57, 72, 72, 161, 161, 163, 163, 176, 176, 189, 189, 203, 203, 206, 206, 265, 265, 325, 325, 378, 378, 390, 390, 438, 438, 440, 440, 644, 644, 654, 654], "q = (1/2, 1/2, 1/2)": [-51, -51, -51, -51, 79, 79, 79, 79, 147, 147, 147, 147, 207, 207, 207, 207, 224, 224, 224, 224, 264, 264, 264, 264, 293, 293, 293, 293, 410, 410, 410, 410, 622, 622, 622, 622]}, "dispersion_cm-1": {"(ζ, 0, 0)": {"ζ = 0": [-92, -48, -47, -38, 0, 0, 0, 28, 54, 94, 137, 143, 171, 173, 175, 192, 198, 238, 240, 244, 279, 279, 322, 325, 327, 333, 378, 385, 429, 430, 479, 480, 547, 547, 720, 721], "ζ = 1/4*": [-85, -55, -43, -38, 9, 16, 21, 28, 50, 79, 138, 142, 171, 173, 177, 189, 207, 236, 239, 243, 279, 279, 322, 324, 329, 332, 379, 384, 429, 430, 479, 480, 547, 547, 720, 720], "ζ = 1/2": [-68, -68, -40, -40, 17, 17, 39, 39, 48, 48, 140, 140, 172, 172, 183, 183, 223, 223, 242, 242, 279, 279, 322, 322, 331, 331, 382, 382, 430, 430, 480, 480, 547, 547, 720, 720]}, "(0, ζ, 0)": {"ζ = 0": [-48, -47, -38, 0, 0, 0, 28, 54, 94, 126, 143, 171, 173, 175, 192, 198, 208, 240, 244, 273, 279, 279, 324, 325, 327, 333, 385, 410, 430, 479, 480, 533, 547, 547, 676, 721], "ζ = 1/4*": [46, 46, 49, 52, 105, 110, 111, 113, 155, 159, 167, 168, 173, 181, 186, 186, 209, 222, 228, 256, 271, 276, 307, 308, 311, 324, 394, 408, 467, 471, 474, 512, 549, 561, 647, 660], "ζ = 1/2": [-69, -69, -64, -64, 126, 126, 131, 131, 138, 138, 139, 139, 169, 169, 183, 183, 219, 219, 228, 228, 286, 286, 292, 292, 347, 347, 347, 347, 486, 486, 486, 486, 589, 589, 594, 594]}, "(0, 0, ζ)": {"ζ = 0": [-92, -48, -47, -38, 0, 0, 0, 28, 54, 94, 126, 143, 173, 173, 189, 192, 198, 208, 240, 244, 273, 279, 321, 327, 333, 378, 385, 386, 410, 430, 479, 480, 547, 643, 676, 721], "ζ = 1/4*": [-66, -48, -47, -41, 28, 47, 55, 70, 88, 144, 146, 158, 168, 175, 182, 191, 194, 204, 227, 233, 271, 282, 324, 330, 341, 374, 397, 400, 402, 423, 470, 470, 606, 646, 665, 683], "ζ = 1/2": [-52, -52, -45, -45, 60, 60, 70, 70, 161, 161, 167, 167, 174, 174, 189, 189, 200, 200, 206, 206, 266, 266, 325, 325, 377, 377, 391, 391, 438, 438, 440, 440, 644, 644, 655, 655]}}, "density_of_states": {"bin_width_cm-1": 40, "percent_of_modes": [4, 5, 7, 10, 13, 11, 6, 8, 5, 3, 5, 6, 1, 0, 2, 6, 3, 1], "percent_imaginary": 5.1}, "mean_frequency_cm-1": null, "zero_point_energy_meV_per_atom": null, "vibrational_entropy_J_per_K_mol_atoms": null, "isochoric_heat_capacity_J_per_K_mol_atoms": null}, "structure": {"cell": {"a": 12.062, "b": 3.518, "c": 4.068}, "sites": [["Sb", "4c", 0.1474, 0.25, 0.2116], ["O", "4c", 0.251, 0.25, 0.595], ["F", "4c", 0.4125, 0.25, 1.0154]], "relaxed_in": "r²SCAN+rVV10", "starting_structure": "a calculated one from the Materials Project"}, "ground_state": {"method": "r²SCAN+rVV10", "program": "our DFT code", "energy_above_hull_meV_per_atom": 57, "magnetic_order": "none"}, "notes_on_the_results": {"notes": ["There are imaginary modes at 8 of the 8 wavevectors that were calculated. The lowest calculated mode is 92i cm⁻¹ at Γ. It has 63% of its kinetic energy on F, 21% on Sb and 16% on O, and moves the atoms mostly along b. F moves furthest. So the crystal would distort at 0 K, unless zero-point motion prevents it. Heat can make such a structure stable, which harmonic phonons can't show.", "The optical frequencies at Γ are without the shift of the longitudinal modes, which takes none above the highest.", "The sums over the modes don't count as values, since they need every mode to be real. With every imaginary mode, which is 5.1% of all, taken as a real one of the same size, the sums over the zone give a mean frequency of 266 cm⁻¹, a zero-point energy of 49.5 meV per atom, and at 298 K an entropy of 27.8 and a heat capacity of 21.1 J/(K·mol of atoms). The lowest gap in the spectrum runs from 533 to 546 cm⁻¹.", "The remaining notes are on the crystal's structure and ground state.", "The crystal lies 57 meV per atom above another structure of this formula, a measured one (COD 1528321) in space group Pnma too, whose strongest bonds, judged by their lengths, form chains."]}, "run_times": {"this_property": ["Our DFT code, r²SCAN+rVV10 single point, 13 runs (12 atoms, 96 k-points): 15 to 28 s each on 4 vCPUs (Intel Xeon), summing to 4.3 min.", "Our DFT code, r²SCAN+rVV10 single point, 38 runs (24 atoms, 48 k-points): 6 to 24 s each on 16 vCPUs, summing to 8.0 min.", "Our DFT code, r²SCAN DFPT permittivity and Born charges with their ground state (12 atoms, 48 k-points, further k-points of its own for the field's response): 6 s on 16 vCPUs (AMD EPYC).", "phonopy, phonon spectrum and thermal properties from given force constants (12 atoms): 5 s on 4 vCPUs (Intel Xeon).", "phonopy, phonon density of states from given force constants (12 atoms): 2 s on 4 vCPUs (Intel Xeon).", "phonopy, phonon dispersion from given force constants (12 atoms): 1 s on 4 vCPUs (Intel Xeon).", "Together these used 2.5 vCPU-hours."]}}